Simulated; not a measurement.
{"formula": "GdYbV2O8", "space_group": "I-4m2", "property": "magnetic ground state among collinear orders", "method": {"name": "r²SCAN", "program": "dft", "known_error": "On compounds of Ce, Yb and the actinides in our tests, it told rightly whether a magnet has a net moment or is an antiferromagnet in 29 of 41, and gave moments to 30 of 43 that have no magnetic order. Its competing phases and elements may have used any of our builds. Put on one zero, their energies agreed within 0.13 meV per atom in nine of ten, but about one magnetic run in fifty ended in another state."}, "notes": ["The moments are spins alone, and a site's is that within a sphere whose radius is about 0.4 of its atom's shortest bond.", "The values with spin–orbit coupling rest on a further run, with no atom moved and the spins started along c. All the others leave it out.", "r²SCAN binds trivalent Yb too weakly, by about 0.6 eV for each Yb atom beyond its usual error, and divalent YbCl₂ by 0.4, in our tests against measurement. It also puts Yb's filled 4f levels too high, which narrows the gap of a compound of divalent Yb or closes it.", "Beside the open 4f shell of trivalent Ce, Eu or Yb, the gap in r²SCAN usually opens at the 4f levels, and was 4 to 8 times too narrow in our tests on five oxides.", "With spin–orbit coupling a gap in r²SCAN is usually too narrow, so it needn't be nearer the real one than the gap without."], "caution": "Some of these results are doubtful; see the notes after them.", "structure": {"cell": {"a": 7.134, "c": 6.282}, "sites": [["Gd", "2a", 0, 0, 0], ["Yb", "2c", 0, 0.5, 0.25], ["V", "2b", 0, 0, 0.5], ["V", "2d", 0, 0.5, 0.75], ["O", "8i", 0.1862, 0, 0.6712], ["O", "8i", 0.3182, 0, 0.074]], "relaxed_in": "r²SCAN", "starting_structure": "a guess, made by putting other elements into another crystal's structure, and relaxing or resizing it with learned potentials"}, "values": {"magnetic_order": "antiferromagnetic", "kind_of_order_is_decided_in_this_method": true, "net_moment_μB_per_formula_unit": 0.0, "site_moments_μB": {"Gd": [6.87, -6.87], "Yb": [0.96, -0.96]}, "with_spin_orbit": {"sizes_of_spin_moments_μB": {"Gd": 6.84, "Yb": 0.88}}, "without_it_on_the_same_k_points": {"sizes_of_spin_moments_μB": {"Gd": 6.87, "Yb": 0.96}}, "list_of_orders_from_another_structure_or_filling": [{"order": "spins opposed in half of the Gd–Yb pairs at 3.90 Å, half of the Gd–Gd pairs at 5.94 Å and all at 6.28 Å", "energy_meV_per_magnetic_atom": -148}, {"order": "the ground state's order (spins opposed in half of the Gd–Yb pairs at 3.90 Å, half of the Gd–Gd pairs at 5.94 Å and none at 6.28 Å)", "energy_meV_per_magnetic_atom": -148}, {"order": "spins opposed in 3/4 of the Gd–Yb pairs at 3.90 Å, half of the Gd–Gd pairs at 5.94 Å and all at 6.28 Å", "energy_meV_per_magnetic_atom": -106}, {"order": "Gd opposed to Yb (spins opposed in all of the Gd–Yb pairs at 3.90 Å, none of the Gd–Gd pairs at 5.94 Å and none at 6.28 Å)", "energy_meV_per_magnetic_atom": -15.3}, {"order": "parallel spins", "energy_meV_per_magnetic_atom": 0}]}, "ground_state": {"method": "r²SCAN", "program": "dft", "energy_above_hull_meV_per_atom": 3}, "notes_on_the_results": {"notes": ["By their coarse meshes of k-points, the list's energies can be several meV off.", "The runs in the list of orders had another structure, spin state or filling of the orbitals than the ground state, so their energies don't measure the coupling of its spins.", "Spins are opposed in half of the Gd–Yb pairs at 3.90 Å. The spins form (110) layers 2.5 Å apart, two up and two down.", "This is the lowest state found from 17 collinear starts. The list's distances and energies, per Gd or Yb atom, are from rougher runs with fewer k-points, on the structure to which parallel spins first relaxed. With the full k-points, and relaxed only where that promised a gain, this state lies 68 meV per Gd or Yb atom below parallel spins. Relaxing this order promised next to no gain, so its structure is the one to which the parallel start relaxed. The list leaves out further states, from −103 up. In the list, the states at −15.3 and 0 are metals.", "Parallel spins gain 65 meV per Gd or Yb atom on leaving the crystal's symmetry, under which the electrons share a degenerate level's orbitals equally. That comes from filling some of those orbitals rather than others, together with the distortion, and mostly from the filling if the atoms hardly move. The comparison of the orders allows for it."]}}